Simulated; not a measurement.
{"defect": "a vacancy of O", "passivant": "H and Cl", "place": "0.8 Å into the Si from interface 1, Si(001) under SiO₂", "stack": "SiO₂ on Si(001) (model 2)", "series": ["the passivants of one O vacancy (at O238, a vacancy of O) in a stack of SiO₂ on Si(001) (model 2), by the passivant"], "model": "The clean cell has 257 atoms and is 12.2 × 12.2 Å in the plane. It repeats 18 Å of Si and 12 Å of amorphous SiO₂, with no vacuum. In the plane the Si has r²SCAN's lattice constant (a = 5.444 Å). The film is one small, fully bonded network of about 2.2 g/cm³, which stands in for the glass. The channel's atoms with one, two and three bonds to O number 5, 4 and 3 at interface 1, and 3, 4 and 5 at interface 2. The cell is one of 48 networks that were annealed by switching bonds under a model of springs, with six H atoms on chosen sorts of site. The learned potential PET-MAD relaxed the lowest, and r²SCAN chose among eight for a low energy, a clean gap, a small field in the channel and a usual density. The cell was aged until 47 anneals and pushes with PET-MAD proposed nothing that r²SCAN put 0.01 eV lower. r²SCAN then relaxed its atoms and its period. A real interface has many local structures, and this is only one.", "method": "Plane-wave PAW DFT in our DFT code, with waves that fade out about a cutoff of 510 eV and end at 561, the one k-point (¼, ¼, ¼) and 0.01 eV of Gaussian smearing. The meta-GGA r²SCAN and the screened hybrid HSE06 each relaxed all the atoms, at a fixed lattice. The learned potential PET-MAD, which knows no charge, relaxed 46 starts of the bare defect and 52 with the passivant, and proposed their forms. Rough neutral single points, and then the relaxed states' orbitals, suggested which charges could be stable with the Fermi level between about -1.6 and 2.7 eV on HSE06's scale below. No charge past ±4 was tried, nor past ±2 in a cell that differs from the clean one only by an O atom or an added H. r²SCAN relaxed the likeliest forms, and any that were built by rule, with the charge +2, +1, 0, −1 or −2 when bare and +2, +1 or 0 with the passivant. In each charge that the bare defect or the passivated one held, it also relaxed any new form among the lowest two that another learned potential found from those forms and 32 or more distortions. For the bare and the passivated defect that search had two rounds, whose starts and forms are counted together, repeats included. The second had more and other distortions, and handed up to twice as many forms to r²SCAN. HSE06 relaxed the lowest of them, and further starts. Each charge's lowest state was then solved again with a free spin and a search for lower electronic states. A charge counts only if it stays at the defect, and its periodic images are removed by this study's own solution of Komsa and Pasquarello's model for layered dielectrics. The single points are only of the charges that HSE06 holds. So small a cell can't show a shallow level. A layer's band edges are calculated apart, in the same functional on a k-mesh, and lined up by the potential at its inner atoms. They are the bulk material's, and lack a thin layer's confinement, though a monolayer's are those of the lone sheet. A crystal's have r²SCAN's shift from spin–orbit coupling, which nothing else has, and a glass's lie in the tails of its bands. No energy has vibrations or temperature.", "known_errors": "Against 10 measured activation energies of H₂'s reaction with dangling bonds and of the H's loss, with zero-point terms, HSE06 was 0.35 eV off on average (16% of their size). That missed our marks, but beat predicting no change between like cases. The others' mean misses were: HISS 0.36 eV (17%), r²SCAN 0.39 eV (18%). At the Si and Ge of a channel, its barriers counted from H₂ in the gas were on average 0.33 eV too low (21%), and its energies to free an H atom 0.48 eV too high (18%). Some of the measured barriers count from H₂ dissolved in the oxide, which could move that first error by 0.1 eV (6%) either way. Those are all in Si, SiGe, SiC or SiO₂, and no other material's, passivant's or step's energy was checked. r²SCAN's anharmonic X–H stretches were on average 2.6% from 12 measured ones, some of them on free surfaces. That failed our check, as it did no better between like cases than predicting no change. Against 10 measured levels of dangling bonds at Si and SiC under SiO₂, HSE06 was 0.58 eV off on average (28% of the gap). That failed our check, as it did no better between like cases than predicting no change. On Si its +1/0 levels were on average 0.31 eV too low (28%), and its 0/−1 levels 0.13 eV too high (12%). On SiC those of a C adatom over a second-layer C, which may not be the measured centre, were 2.01 eV too high (62%). Against 46 measured levels of main-group defects in bulk crystals, placed in the middle of such stacks' channels, HSE06 gave a value for 43, and was 0.13 eV off on average (7% of the gap). That missed our marks, but beat predicting no change between like cases. Against 24 measured levels of transition metals placed likewise, HSE06 was 0.18 eV off on average (13% of the gap). That passed our check. Against 9 measured levels in insulators, which are less surely assigned, HSE06 gave a value for 7, and was 0.54 eV off on average (8% of the insulator's calculated gap), mostly too low. That missed our marks, but beat predicting no change between like cases. Against 36 measured valence offsets at insulators, HSE06 was 0.73 eV off on average (36% of their size), mostly too low. That missed our marks, but beat predicting no change between like cases. HSE06's isotropic hyperfine couplings were a median of 22% from 9 measured ones. That missed our marks, but beat predicting no change between like cases. This stack's HSE06 barrier for holes from Si into amorphous SiO₂, as a mean over its interfaces, is 0.73 eV (16%) under the median of 4 laboratories' measurements. This stack's HSE06 barrier for electrons from the valence edge of Si into amorphous SiO₂, as a mean over its interfaces, is 0.51 eV (12%) under the median of 2 laboratories' measurements. A 4×4 k-mesh moved r²SCAN's formation energies of seven defects by up to 0.03 eV (about 1%) in a stack on Si that is 12 Å wide, and a Si vacancy's by 0.18 eV (about 5%) in one of 11 Å. The search for forms had one round unless the method says two, and it can miss a lower one, above all in a glass. After one round, a harder search put some charge over 0.1 eV lower in r²SCAN in 18 of 70 random defects, by 0.55 eV on average (19% of those formation energies) and up to 1.3. After two, a third round did so in 8 of 50 others, by 0.47 eV on average (23% of those formation energies) and up to 1.0. A state with fewer than two unpaired electrons had our DFT code's light search for lower electronic states, and its standard one lowered none of 180 such states. In 139 defects, VASP's r²SCAN levels on the same structures differed by 0.02 eV on average (0.8% of the first layer's HSE06 gap). In 73 cases drawn at random, a wider search from another seed found a passivated form over 0.1 eV lower in r²SCAN for 21, by up to 3.44 eV (74% of its binding energy). In 69 cases, VASP's r²SCAN binding energy on the same structures differed by 0.03 eV on average (0.5%).", "notes": ["Bare: Other charges were tried only in r²SCAN, which gave none that HSE06 took up. This cell can't show a shallow level.", "With the passivant: At a level outside the gap of Si, one of the two charges would in time give its carrier to those bands. It stays at the defect here, since this thin cell's gap is wider or its own atoms hold it."], "conventions": "Edges, levels and orbitals count from each functional's own valence edge of Si, where that layer comes nearest to the bare defect. A built-in field makes that edge vary with depth, which moves any energy that changes the charge. A binding energy is what it takes to remove the passivant, and a reaction energy is negative where passivation gives energy off. An energy at an edge or at mid-gap has the Fermi level there in Si, and each defect in its lowest held charge. Atoms keep their numbers in the clean stack, added ones follow those, and z runs across the layers. Each near atom is at its periodic image nearest the defect, so a bond may cross the cell's edge. An IAO charge is an atom's charge in our DFT code's intrinsic atomic orbitals.", "band_edges_eV": {"HSE06": {"Si": {"valence": 0.0, "conduction": 1.13}, "amorphous SiO₂": {"valence": -3.76, "conduction": 3.71}}, "HISS": {"Si": {"valence": 0.0, "conduction": 1.41}, "amorphous SiO₂": {"valence": -4.24, "conduction": 4.3}}, "TASK": {"Si": {"valence": 0.0, "conduction": 1.0}, "amorphous SiO₂": {"valence": -3.48, "conduction": 5.02}}, "r²SCAN": {"Si": {"valence": 0.0, "conduction": 0.76}, "amorphous SiO₂": {"valence": -3.16, "conduction": 3.2}}, "G₀W₀ from HSE06, in the bulk crystal, on HSE06's scale, with no like correction to the defect's levels": {"known_error": "G₀W₀'s edges aren't shown to be better than the hybrids'. It has no vertex terms or vibrations, its gap of Si is 1.41 eV, or 26% over the 1.12 measured at room temperature, and a start from r²SCAN made seven crystals' gaps 6 to 15% narrower.", "Si": {"valence": -0.55, "conduction": 0.86}}}, "binding_energy_eV": {"against a free H atom and a free Cl atom": {"with both in charge 0": {"HSE06": 4.5, "HISS": 4.57, "r²SCAN": 4.86}, "at the valence edge": {"HSE06": 4.5, "HISS": 4.57, "r²SCAN": 4.86}, "at mid-gap": {"HSE06": 4.5, "HISS": 4.57, "r²SCAN": 4.86}, "at the conduction edge": {"HSE06": 4.5, "HISS": 4.57, "r²SCAN": 4.86}}}, "reaction_energy_at_mid-gap_eV": {"exchanging atoms with H₂ molecules and Cl₂ molecules": {"HSE06": -0.93, "HISS": -1.11, "r²SCAN": -1.23}, "from HCl": {"HSE06": 0.05, "HISS": -0.09, "r²SCAN": -0.26}}, "effect on the gap of Si": {"bare, it is neutral across the gap; with the passivant, it is neutral across the gap": ["HSE06", "HISS", "TASK", "r²SCAN"]}, "lowest_held_charges_as_the_Fermi_level_rises_through_that_gap": {"bare": {"HSE06": ["0"], "HISS": ["0"], "TASK": ["0"], "r²SCAN": ["0"]}, "passivated": {"HSE06": ["0"], "HISS": ["0"], "TASK": ["0"], "r²SCAN": ["0"]}}, "charge_transition_levels_eV": {"bare": "No deep level was found.", "passivated": {"+2/+1, which are never the lowest together in HSE06": {"TASK": -0.01, "r²SCAN": -0.01}, "+2/0": {"HSE06": -0.37, "HISS": -0.23, "TASK": -0.75, "r²SCAN": -0.59}, "+1/0, which are never the lowest together in HSE06": {"HSE06": -0.96, "HISS": -0.78, "TASK": -1.48, "r²SCAN": -1.17}}}, "agreement_of_the_functionals": {"spread_of_the_binding_energy_at_mid-gap": "0.36 eV, or 8% of HSE06's binding energy", "all_give_the_reaction_with_the_elements_one_sign": true}, "bare_at_mid-gap_in_HSE06": [{"charge": "0", "net_spin_moment_mu_B": 0, "atoms": [{"atom": "Si5", "bonds_angstrom": {"O226": 1.641, "Si111": 2.443, "Si128": 2.445, "Si120": 2.478}, "bond_angles_degrees": [98.3, 110.1, 110.7, 111.8, 112.5, 112.8], "iao_charge": 0.57, "iao_charge_in_the_clean_stack": 1.03}, {"atom": "Si128", "bonds_angstrom": {"Si131": 2.334, "Si119": 2.346, "Si114": 2.385, "Si5": 2.445}, "bond_angles_degrees": [94.9, 98.4, 105.4, 108.9, 113.0, 136.3], "iao_charge": -0.15, "iao_charge_in_the_clean_stack": 0.49}], "distances_across_the_defect_angstrom": {"Si5–Si128": 2.45}, "new_bonds_angstrom": {"Si5–Si128": 2.45}, "largest_move_of_a_host_atom_angstrom": {"within 5 Å": 0.74, "beyond": 0.49}, "included_correction_for_periodic_images_eV": 0.0}], "passivated_in_HSE06": [{"charge": "+2", "net_spin_moment_mu_B": 0, "atoms": [{"atom": "H258", "bonds_angstrom": {"Si147": 1.64, "Si117": 1.665}, "bond_angles_degrees": [153.6], "iao_charge": -0.11}, {"atom": "Cl259", "bonds_angstrom": {"Si128": 2.229, "Si5": 2.272}, "bond_angles_degrees": [108.5], "iao_charge": -0.11}, {"atom": "Si5", "bonds_angstrom": {"O226": 1.606, "Cl259": 2.272, "Si111": 2.393, "Si120": 2.404}, "bond_angles_degrees": [93.2, 102.0, 103.7, 113.5, 115.5, 123.9], "iao_charge": 0.76, "iao_charge_in_the_clean_stack": 1.03}, {"atom": "Si128", "bonds_angstrom": {"Cl259": 2.229, "Si131": 2.321, "Si119": 2.325, "Si114": 2.332}, "bond_angles_degrees": [96.7, 100.4, 106.9, 111.9, 117.7, 120.3], "iao_charge": 0.16, "iao_charge_in_the_clean_stack": 0.49}, {"atom": "Si117", "bonds_angstrom": {"H258": 1.665, "Si107": 2.372, "Si108": 2.385, "Si126": 2.408}, "bond_angles_degrees": [97.2, 101.3, 106.5, 111.5, 112.1, 126.9], "iao_charge": 0.23, "iao_charge_in_the_clean_stack": 0.02}, {"atom": "Si147", "bonds_angstrom": {"H258": 1.64, "Si157": 2.353, "Si112": 2.383, "Si166": 2.421}, "bond_angles_degrees": [91.0, 100.9, 112.6, 113.5, 116.4, 118.4], "iao_charge": 0.06, "iao_charge_in_the_clean_stack": -0.15}], "distances_across_the_defect_angstrom": {"Si5–Si128": 3.65}, "new_bonds_angstrom": {"Si5–Cl259": 2.27, "Si117–H258": 1.67, "Si128–Cl259": 2.23, "Si147–H258": 1.64}, "broken_bonds_angstrom": {"Si117–Si147": 3.22}, "largest_move_of_a_host_atom_angstrom": {"within 5 Å": 0.57, "beyond": 0.23}, "localised_orbitals": [{"eV": 0.36, "spin": "both", "filling": 0.0, "share_on_the_near_atoms": 0.7, "largest_shares": {"Si147": 0.2, "Si117": 0.17, "H258": 0.12, "Si107": 0.03}}], "included_correction_for_periodic_images_eV": 0.27}, {"charge": "+1", "net_spin_moment_mu_B": 1, "atoms": [{"atom": "H258", "bonds_angstrom": {"Si117": 1.507}, "iao_charge": -0.08}, {"atom": "Cl259", "bonds_angstrom": {"Si128": 2.231, "Si5": 2.275}, "bond_angles_degrees": [108.8], "iao_charge": -0.11}, {"atom": "Si5", "bonds_angstrom": {"O226": 1.605, "Cl259": 2.275, "Si111": 2.391, "Si120": 2.404}, "bond_angles_degrees": [93.2, 101.4, 103.6, 113.8, 116.1, 123.8], "iao_charge": 0.76, "iao_charge_in_the_clean_stack": 1.03}, {"atom": "Si128", "bonds_angstrom": {"Cl259": 2.231, "Si119": 2.32, "Si131": 2.322, "Si114": 2.332}, "bond_angles_degrees": [97.1, 100.2, 106.2, 111.7, 118.8, 120.2], "iao_charge": 0.16, "iao_charge_in_the_clean_stack": 0.49}, {"atom": "Si147", "bonds_angstrom": {"Si157": 2.315, "Si166": 2.345, "Si112": 2.35}, "bond_angles_degrees": [117.1, 117.3, 123.3], "iao_charge": -0.19, "iao_charge_in_the_clean_stack": -0.15}, {"atom": "Si117", "bonds_angstrom": {"H258": 1.507, "Si107": 2.351, "Si108": 2.398, "Si126": 2.402}, "bond_angles_degrees": [104.5, 104.8, 105.8, 107.0, 111.9, 121.6], "iao_charge": 0.12, "iao_charge_in_the_clean_stack": 0.02}], "distances_across_the_defect_angstrom": {"Si5–Si128": 3.66}, "new_bonds_angstrom": {"Si5–Cl259": 2.28, "Si117–H258": 1.51, "Si128–Cl259": 2.23}, "broken_bonds_angstrom": {"Si117–Si147": 3.51}, "largest_move_of_a_host_atom_angstrom": {"within 5 Å": 0.76}, "hirshfeld_spins": {"Si147": 0.49}, "hyperfine_couplings_MHz": [{"atom": "Si147", "isotope": "Si-29", "isotropic": -110.1, "principal_values": [-249.0, -41.3, -40.0]}, {"atom": "Si117", "isotope": "Si-29", "isotropic": -83.4, "principal_values": [-101.2, -75.0, -74.1]}, {"atom": "Si157", "isotope": "Si-29", "isotropic": 29.1, "principal_values": [26.3, 28.9, 32.2]}, {"atom": "Si123", "isotope": "Si-29", "isotropic": -28.1, "principal_values": [-31.5, -26.9, -25.8]}], "localised_orbitals": [{"eV": -0.24, "spin": "up", "filling": 1.0, "share_on_the_near_atoms": 0.66, "largest_shares": {"Si147": 0.38, "H258": 0.08}}], "included_correction_for_periodic_images_eV": 0.07}, {"charge": "0", "net_spin_moment_mu_B": 0, "atoms": [{"atom": "H258", "bonds_angstrom": {"Si5": 1.504}, "iao_charge": -0.16}, {"atom": "Cl259", "bonds_angstrom": {"Si128": 2.085}, "iao_charge": -0.28}, {"atom": "Si5", "bonds_angstrom": {"H258": 1.504, "O226": 1.635, "Si120": 2.388, "Si111": 2.411}, "bond_angles_degrees": [94.2, 100.0, 104.9, 114.1, 115.9, 121.9], "iao_charge": 0.64, "iao_charge_in_the_clean_stack": 1.03}, {"atom": "Si128", "bonds_angstrom": {"Cl259": 2.085, "Si131": 2.303, "Si114": 2.33, "Si119": 2.351}, "bond_angles_degrees": [93.3, 105.2, 108.2, 115.2, 115.7, 116.5], "iao_charge": 0.21, "iao_charge_in_the_clean_stack": 0.49}], "distances_across_the_defect_angstrom": {"Si5–Si128": 4.31}, "new_bonds_angstrom": {"Si5–H258": 1.5, "Si128–Cl259": 2.09}, "largest_move_of_a_host_atom_angstrom": {"within 5 Å": 0.96}, "included_correction_for_periodic_images_eV": 0.0, "near_atoms_angstrom": {"Si5": [-0.77, 1.09, -0.66], "O226": [-0.82, 0.84, 0.96], "Cl259": [0.87, -1.32, 0.83], "Si111": [1.43, 1.28, -1.62], "H258": [-1.1, 2.54, -0.84], "Si128": [1.08, -2.81, -0.61], "Si153": [-1.76, 1.55, 2.05], "Si120": [-2.58, 0.1, -1.86], "O202": [1.71, 0.87, 3.36], "Si119": [-0.91, -3.4, -1.73], "O211": [-1.99, 3.07, 1.62], "Si114": [2.86, -2.12, -1.95], "Si101": [0.9, 3.27, -2.87], "Si107": [-2.85, 2.13, -3.02], "Si131": [1.87, -4.35, 0.9], "O191": [0.85, -4.3, 2.16], "Si157": [-1.39, 4.56, 1.8], "O221": [3.28, -3.68, 1.38], "Si117": [-3.42, 3.9, -1.48], "Si112": [0.27, 5.23, -1.61], "Si147": [-1.78, 5.35, -0.37]}}], "hydrogen's_vibrations_in_r²SCAN": {"charge": "0", "stretches_with_only_that_bond's_atoms_moving_per_cm": [{"bond": "Si5–H258", "length_angstrom": 1.501, "with_H": {"harmonic": 2086, "anharmonic_fundamental": 2006}, "with_D": {"harmonic": 1501, "anharmonic_fundamental": 1459}}]}, "higher_forms_with_the_passivant": {"charge +2": {"r²SCAN": [{"eV_higher": 0.91, "net_spin_moment_mu_B": 0, "new_bonds_angstrom": {"Si5–Cl259": 2.25, "Si128–Cl259": 2.31, "O226–H258": 0.97}}]}, "charge 0": {"r²SCAN": [{"eV_higher": 0.17, "net_spin_moment_mu_B": 0, "new_bonds_angstrom": {"Si5–H258": 1.49, "Si128–Cl259": 2.14}}, {"eV_higher": 0.33, "net_spin_moment_mu_B": 0, "new_bonds_angstrom": {"Si5–Cl259": 2.12, "Si128–H258": 1.48}}, {"eV_higher": 1.74, "net_spin_moment_mu_B": 0, "new_bonds_angstrom": {"Si5–Cl259": 2.28, "Si117–H258": 1.48, "Si128–Cl259": 2.26}, "broken_bonds_angstrom": {"Si117–Si147": 4.05}}]}}, "run_times": ["r²SCAN relaxation in our DFT code, 13 runs (256 to 257 atoms): 65 to 368 s each on 16 vCPUs (AMD EPYC).", "search of the defect's forms with the learned potential PET-MAD, 4 runs (256 to 258 atoms): 238 to 521 s each on 16 vCPUs (AMD EPYC, Intel Xeon).", "r²SCAN single point with a search for lower states in our DFT code, 2 runs (256 to 257 atoms): 113 to 127 s each on 16 vCPUs (AMD EPYC).", "r²SCAN rough single points on the proposed forms in our DFT code, 7 runs (256 to 258 atoms): 30 to 125 s each on 16 vCPUs (AMD EPYC, AMD EPYC 9755, Intel Xeon 6975P-C).", "relaxations with a learned potential, and not DFT, 8 runs (256 to 258 atoms): 5 to 13 s each on one shared H100.", "HSE06 relaxation in our DFT code (257 atoms): 22 s on one H200.", "HSE06 single point with a search for lower states in our DFT code (257 atoms): 37 s on one H200.", "HSE06 relaxation in our DFT code (256 atoms): 215 s on 16 vCPUs (AMD EPYC).", "HSE06 single point with a search for lower states in our DFT code (256 atoms): 448 s on 32 vCPUs (AMD EPYC).", "HISS single point with a search for lower states in our DFT code (256 atoms): 455 s on 32 vCPUs (AMD EPYC).", "HISS single point with a search for lower states in our DFT code (257 atoms): 46 s on one H200.", "TASK single point with a search for lower states in our DFT code, 2 runs (256 to 257 atoms): 110 to 122 s each on 16 vCPUs (AMD EPYC).", "r²SCAN relaxation in our DFT code, 19 runs (257 to 258 atoms): 11 to 23 s each on one H100.", "r²SCAN single point with a search for lower states in our DFT code, 3 runs (258 atoms): 11 to 13 s each on one H100.", "HSE06 relaxation in our DFT code, 3 runs (258 atoms): 15 to 26 s each on one H100.", "HSE06 single point with a search for lower states in our DFT code, 3 runs (258 atoms): 35 to 38 s each on one H100.", "HISS single point with a search for lower states in our DFT code, 3 runs (258 atoms): 51 to 52 s each on one H100.", "TASK single point with a search for lower states in our DFT code, 3 runs (258 atoms): 11 to 13 s each on one H100.", "r²SCAN displacements of hydrogen in our DFT code (258 atoms): 343 s on 16 vCPUs (AMD EPYC 9755)."]}